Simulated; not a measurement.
{"formula": "YCuIn", "space_group": "Pmma", "property": "relaxed structure and formation energy", "method": {"name": "r²SCAN", "program": "dft", "known_error": "On alloys and other crystals with few anions or none in our tests, it missed measured formation enthalpies by 0.05 eV per atom and volumes by 1.5% on average. Its competing phases and elements may have used any of our builds. Put on one zero, their energies agreed within 0.13 meV per atom in nine of ten, but about one magnetic run in fifty ended in another state."}, "notes": ["A learned potential took the relaxation's first steps, and DFT finished it. No distortion of lower symmetry was looked for, except any that an order of spins or orbitals brings, so the crystal may be unstable against one.", "The hull is built from a list of measured and predicted phases of these elements, in the same method. Most of those were relaxed by a learned potential and then loosely by DFT, which in a few left the potential's cell as it was.", "In our tests the cohesive energies of 22 transition metals missed by 0.4 eV per atom on average, and a compound carries its elements' errors in proportion.", "The states at the Fermi level are averaged over about 0.1 eV.", "A label such as Y1 counts that element's sites, in the structure's order.", "The formation energy is relative to hcp Y (ferromagnetic in r²SCAN, unlike the real metal; the moments lower that metal by about 40 meV per Y atom), fcc Cu and tetragonal In."], "values": {"formation_energy_eV_per_atom": -0.475, "energy_above_hull_meV_per_atom": 26, "cohesive_energy_eV_per_atom": 3.95, "band_gap_eV": 0.0, "states_at_fermi_level_per_eV_per_atom": 0.49, "unenhanced_sommerfeld_coefficient_mJ_per_K2_per_mol_of_atoms": 1.15, "density_g_per_cm3": 7.0, "volume_Å3_per_atom": 21.14, "magnetic_order": "none", "dimensions_of_bonding": 3, "is_polar": false, "nearest_neighbours_Å": {"Cu–Cu": 2.5, "Cu–In": 2.7, "Y–Cu": 2.94}, "neighbours": {"Y1": "5 Cu (4 at 2.94 and 1 at 3.07 Å) and 6 In (2 at 3.20 and 4 at 3.31 Å)", "Y2": "5 Cu (2 at 2.94, 2 at 2.96 and 1 at 3.11 Å), 6 In (2 at 3.28, 2 at 3.32 and 2 at 3.37 Å) and 1 Y at 3.66 Å", "Cu1": "6 In (2 at 2.70 and 4 at 2.74 Å) and 3 Y (1 at 3.07 and 2 at 3.11 Å)", "Cu2": "1 Cu at 2.50 Å, 2 In at 2.80 and 2.81 Å and 6 Y (4 at 2.94 and 2 at 2.96 Å)", "In1": "4 Cu (2 at 2.70 and 2 at 2.80 Å), 6 Y (2 at 3.20 and 4 at 3.32 Å) and 2 In at 3.31 Å", "In2": "3 Cu (2 at 2.74 and 1 at 2.81 Å), 6 Y (2 at 3.28, 2 at 3.31 and 2 at 3.37 Å) and 3 In (1 at 3.31, 1 at 3.34 and 1 at 3.38 Å)"}, "lowest_mixture_of_other_formulas": [{"formula": "Y11Cu4In9", "space_group": "Cmmm", "share_of_atoms": 0.462, "formation_energy_eV_per_atom": -0.546, "structure_is_from": "Alexandria"}, {"formula": "YCu4In", "space_group": "F-43m", "share_of_atoms": 0.385, "formation_energy_eV_per_atom": -0.304, "structure_is_from": "the Materials Project"}, {"formula": "Y3In5", "space_group": "Pnma", "share_of_atoms": 0.154, "formation_energy_eV_per_atom": -0.621, "structure_is_from": "the Materials Project"}], "energy_above_that_mixture_meV_per_atom": -10}, "structure": {"cell": {"a": 13.084, "b": 3.886, "c": 7.485}, "sites": [["Y", "2e", 0.25, 0, 0.1477], ["Y", "4i", 0.0454, 0, 0.7685], ["Cu", "2e", 0.25, 0, 0.5576], ["Cu", "4j", 0.0898, 0.5, 0.0562], ["In", "2f", 0.25, 0.5, 0.8087], ["In", "4j", 0.1223, 0.5, 0.4268]], "relaxed_in": "r²SCAN", "before_relaxation": {"source": "a calculated one from the Alexandria database", "space_group": "Pmma", "cell": {"a": 13.1, "b": 3.949, "c": 7.512}, "sites": [["Y", "2e", 0.25, 0, 0.1485], ["Y", "4i", 0.0454, 0, 0.7687], ["Cu", "2e", 0.25, 0, 0.5572], ["Cu", "4j", 0.0899, 0.5, 0.057], ["In", "2f", 0.25, 0.5, 0.8077], ["In", "4j", 0.1207, 0.5, 0.429]]}}, "notes_on_the_results": {"notes": ["The crystal lies 26 meV per atom above another structure of this formula, one from the Materials Project in space group P-62m. That structure has a formation energy of −0.500 eV per atom and 20.9 Å³ per atom, and is listed with 9 atoms in its primitive cell. On its own mesh of k-points, that structure's gap is zero in r²SCAN. The Materials Project or the COD lists a sample in that space group.", "No lower state came from starting with parallel or opposed spins."]}, "run_times": {"relaxation_and_ground_state": ["The learned potential PET-MAD, first guess at the structure, which DFT may not use (18 atoms): 13 s on 4 vCPUs (AMD EPYC).", "r²SCAN single point, 4 runs (18 atoms): from 29 s (96 k-points, light settings) to 53 s (24 k-points, spin-polarised) on 4 vCPUs (Intel Xeon), summing to 2.4 min.", "r²SCAN single point, 9 runs: from 14 s (18 atoms, 84 k-points, spin-polarised, light settings) to 52 s (36 atoms, 48 k-points, spin-polarised, light settings) on 16 vCPUs (Intel Xeon), summing to 3.5 min.", "r²SCAN relaxation, 2 runs (18 atoms): 27 s (135 k-points, 5 steps) and 57 s (240 k-points, 8 steps) on 16 vCPUs (Intel Xeon).", "r²SCAN single point with band energies (18 atoms, 150 k-points, bands at 130 k-points): 29 s on 16 vCPUs (Intel Xeon).", "Together these used 96 vCPU-minutes."]}}